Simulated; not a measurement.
{"formula": "YScPt2", "space_group": "P2_1/m", "property": "orbital make-up of the electronic states", "method": {"name": "r²SCAN, with Löwdin's projections of the states", "program": "our DFT code", "known_error": "In our tests on 61 crystals, our DFT code and VASP agreed within 0.05 eV on a centre and 1 point on a share nine times in ten, but another choice of orbitals often changes a share by 10 to 60% of itself, and typically moves a centre by 0.1 eV, or by 0.3 for an early metal's d and 0.7 for a metal's p."}, "notes": ["Our DFT code projects the states on free atoms' orbitals, made orthogonal by Löwdin's method, and our own script averages over energy, so counts and shares are approximate.", "A shell's centre is the mean energy of the middle 80% of its filled states, over all its element's atoms, and its marks are the means around their 10% and 90% points. Its count includes its share of the bonds, so a formally empty shell has one too.", "Energies are from the Fermi level, and states are counted down to −12 eV, or −17 for Y 4d and Sc 3d. A shell may have gaps between its marks, so its centre is a mean and needn't be a level. Weight in a distant band can pull a mark far out, and the centre too.", "Densities of states are of both spins, and are converged to about 5%, except beside narrow peaks and in dips. Those at the Fermi level are averaged over about 0.1 eV, so beside a steep edge they take in its tail.", "The rest of the states lies in shells that aren't named, such as most elements' outer s, or in no orbital, as between the atoms. Most metals' empty p shells aren't projected on, so their neighbours' counts and shares take in part of that weight.", "The d shells of Y and Sc are wide enough to take in part of the neighbours' states, so their weight in the filled states and at the Fermi level can be too high.", "These states are calculated without spin–orbit coupling, which would split Pt 5d."], "values": {"filled_shells": {"Y 4d": {"electrons_per_atom": 2.1, "centre_eV": -2.72, "lower_mark_eV": -5.0, "upper_mark_eV": -0.3}, "Sc 3d": {"electrons_per_atom": 1.8, "centre_eV": -2.85, "lower_mark_eV": -5.0, "upper_mark_eV": -0.3}, "Pt 5d": {"electrons_per_atom": 9.0, "centre_eV": -3.56, "lower_mark_eV": -4.7, "upper_mark_eV": -2.2}}, "states_at_the_fermi_level_per_eV_per_atom": 0.54, "mean_states_per_eV_per_atom_in_ranges_from_the_fermi_level": {"−1.5 to 0 eV": 0.4, "−0.3 to 0 eV": 0.54, "0 to 0.3 eV": 0.52, "0 to 1.5 eV": 0.61}, "shares_at_the_fermi_level_percent": {"Y 4d": 30, "Sc 3d": 26, "Pt 5d": 12, "the rest": 32}, "states_at_the_fermi_level_per_eV_per_atom_of_its_element": {"Y 4d": 0.65, "Sc 3d": 0.57, "Pt 5d": 0.13}}, "structure": {"cell": {"a": 5.731, "b": 4.521, "c": 6.582, "beta": 111.54}, "sites": [["Y", "2e", 0.1739, 0.25, 0.3917], ["Sc", "2e", 0.633, 0.25, 0.8931], ["Pt", "2e", 0.1152, 0.25, 0.8918], ["Pt", "2e", 0.6363, 0.25, 0.2953]], "relaxed_in": "r²SCAN", "starting_structure": "a calculated one from the Alexandria database"}, "ground_state": {"method": "r²SCAN", "program": "our DFT code", "energy_above_hull_meV_per_atom": 49, "magnetic_order": "none"}, "notes_on_the_results": {"notes": ["Within 1.5 eV of the Fermi level the density of states, per eV and atom and averaged over about 0.1 eV, is highest (1.12) at the upper end of that range. Within 1.5 eV of the Fermi level it is lowest (0.20) at −1.00 eV.", "The remaining notes are on the crystal's structure and ground state.", "The crystal lies 49 meV per atom above another structure of this formula, one from our own calculations in space group Cmcm."]}, "run_times": {"this_property": ["Our DFT code, r²SCAN single point with density of states (8 atoms, 336 k-points, 2,145-point k-mesh for the density of states): 32 s on 16 vCPUs (AMD EPYC)."]}}